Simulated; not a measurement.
{"formula": "Sr2ZnWO6", "space_group": "I4/m", "property": "spin–orbit splittings at the band edges", "method": {"name": "r²SCAN with spin–orbit coupling", "program": "dft", "known_error": "In our tests on 11 semiconductors with no atom heavier than tellurium, r²SCAN's split-off energies were typically 5% under the measured ones (in Carrier and Wei, arXiv:cond-mat/0403409), while its gaps are usually too narrow, and its spin splittings have had only one test against measurement (Sakano et al., arXiv:1205.3005)."}, "notes": ["The bands, and so the gap, were made self-consistent with spin–orbit coupling, with no atom moved.", "The crystal has an inversion, which with time reversal keeps every level twofold, so no band's spins are split.", "Coordinates of k are in the reciprocal axes of the conventional cell.", "The remaining notes are on the crystal's structure and ground state.", "In a wide-gap oxide of Ti, V, Nb, Ta, Mo or W, the gap in r²SCAN is typically 0 to 15% below the measured edge of absorption, by our tests."], "structure": {"cell": {"a": 5.575, "c": 8.031}, "sites": [["Sr", "4d", 0, 0.5, 0.25], ["Zn", "2a", 0, 0, 0], ["W", "2b", 0, 0, 0.5], ["O", "4e", 0, 0, 0.2608], ["O", "8h", 0.2187, 0.3024, 0]], "relaxed_in": "r²SCAN", "starting_structure": "a calculated one from the Materials Project"}, "values": {"r²SCAN_gap_without_the_coupling_eV": 3.41, "r²SCAN_gap_with_the_coupling_eV": 3.33, "valence_top_at": "zone-boundary point k = (0.5, 0, 0.5)", "conduction_bottom_at": "zone-boundary point k = (0.5, 0.5, 0)", "valence_spin_splitting_meV": 0, "valence_spin_splitting_coefficient_α_eV_Å": 0, "conduction_spin_splitting_meV": 0, "conduction_spin_splitting_coefficient_α_eV_Å": 0}, "ground_state": {"method": "r²SCAN", "program": "dft", "energy_above_hull_meV_per_atom": 0, "magnetic_order": "none"}, "notes_on_the_results": {"notes": ["Without the coupling, neither edge is a threefold level that lies clear of the other bands, so no split-off energy is given."]}, "run_times": {"this_property": ["r²SCAN+SOC single point with band energies (10 atoms, 4×4×4 k-mesh, with a search for the band edges): 40 s on 16 vCPUs (AMD EPYC)."]}}